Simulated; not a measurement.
{"step": "CH3OH* → CH3O* + H*", "covered_by": "PhEt*, 3 in the cell, or 1.7 a nm²", "abbreviations": {"PhEt": "ethylbenzene, C8H10"}, "face": "Mo(110)", "about": "Part of a network of reactions for the thermal atomic layer deposition of Mo on itself. The slab was cut from the crystal at rev-vdW-DF2's lattice (a = 3.149 Å), and is 6.7 Å thick, with its lowest 50% of atoms held. In rev-vdW-DF2's tests of this slab with Cl, CO and an adatom, a finer k-mesh than the energies' moved an energy of adsorption by up to 0.03 eV (1.5%), a wider cell (where the site was the same) by 0.02 eV (0.8%), and more held layers by 0.02 eV (0.9%), where the percentages are of those energies' mean size. ", "method": "Plane-wave PAW DFT in our DFT code. rev-vdW-DF2 made the structures and vibrations, from starts that learned potentials proposed, and r²SCAN+rVV10, optB88-vdW and RPBE are single points on those structures. optB88-vdW is close kin to rev-vdW-DF2, so their agreement shows little. RPBE has no dispersion, so it binds large fragments too weakly, to the slab and to each other. A star marks what is adsorbed. Energies are electronic, with no zero-point energy unless they say so. PET-MAD ran with D3 dispersion. The slab is Mo100, with its lowest 50 atoms held, in a cell of 1.75 nm² by 25 Å, with a dipole correction. Its k-mesh is 2×2 shifted for structures and 3×3 for energies, which are extrapolated from a Gaussian smearing of 0.2 eV. Each energy had a search for lower electronic states. rev-vdW-DF2's also tested for a magnet, and the other methods have spin only where it found one. In a bond or a structure the slab's atoms are marked (s) and the layer's (l), and z is from the slab's highest atom under the layer alone. Atoms count as bonded within 1.22 times the sum of their covalent radii plus 0.1 Å, and hollows of different stacking aren't told apart. Wavenumbers are with the slab held still, so by the reduced mass the stretch of a bond to one of its atoms is too low, by up to about half where that atom is much the lighter. The layer is held still too, so the stretch of a heavy atom's bond to one of its light atoms can be several times too low. The layer's copies are spectators, and whatever the equation names is added to them. Every structure has that same count, which stay whole on the slab but are arranged anew, and its energy is taken against the layer alone, as its own search arranged it, which needn't be the lowest way. What is added can squeeze the spectators into the rest of a small cell, which can cost more than on a wide face at this coverage. Only a metal atom that is added, bare or in a complex, may bond to spectators, and not if one of its ligands is their like. Any other bond to one counts as another species, and so as another step. Whether such a layer would form, or last at a process's temperature, isn't tested here. Each reactant and product is at its lowest found, in a cell of its own with the whole layer.", "the_layer_alone_in_rev-vdW-DF2": {"copies_by_their_bonds": {"C to 1 Mo (×3); C to 2 Mo (×2); C to 3 Mo": 3}}, "search": "The learned potential PET-MAD began 18 scans and 40 guesses with the bonds half made, tried tops in 112 further arrangements of the spectators, and refined the lowest. DFT tried 3 of its lowest paths, and a lower one may exist. Moves between sites, of the spectators too, are taken to be faster than the step.", "known_errors": ["Against 15 barriers of small molecules on Ru, Rh, Ir and NiAl, derived from measurements (three are those of functionals that match molecular beams, one of them RPBE), the mean absolute error was 0.41 eV (46% of the mean size) in rev-vdW-DF2, 0.50 (55%) in r²SCAN+rVV10, 0.35 (39%) in optB88-vdW and 0.16 (18%) in RPBE. On average rev-vdW-DF2 put the 7 from the gas 0.56 eV (77%) too low, the 5 splittings on the surface 0.29 eV (31%) too low and the 3 recombinations 0.28 eV (22%) too high. In rev-vdW-DF2, 29 differences between them of over 0.2 eV (0.87 on average) were 58% off, and 86% had the right sign. So rev-vdW-DF2 missed our pass mark (0.2 eV and 25%, with differences under 50% off and 85% right in sign). RPBE met it. Trends between faces are barely tested. No measured case had a halogen, a precursor or a large ligand, or was on Mo or a silicide.", "That check is of clean faces. Among spectators only two values were checked, water's binding among O on Ru and CO's barrier to burning among O on Rh (with 0.44 of a layer, against the measured 0.5), and the mean absolute error was 0.18 eV (20% of the mean size) in rev-vdW-DF2, 0.33 (37%) in r²SCAN+rVV10, 0.18 (21%) in optB88-vdW and 0.27 (30%) in RPBE. These are too few for a pass.", "A lower arrangement may exist. A fragment that is no step's reactant has seldom had such a start.", "Of 161 random states and tops on covered faces, a search twice as long from another seed found one lower by over 0.1 eV for 29 (18%), by 1.12 eV at most, and only a higher one for 25. It found one for 1 of the 2 that had none.", "In 14 random cases with no spin in the narrower cells, VASP's r²SCAN+rVV10 gave the saddles' heights over their two ends within 0.008 eV of this program's on average (1.0% of their mean size), and 0.04 eV at worst."], "outcome": "The top is a saddle that was converged on DFT's forces, with a negative curvature along its mode. DFT relaxations from its two sides gave the structures before and after it. Those could stop at 0.05 eV/Å, so either may be a shelf and no true minimum.", "top_above_the_reactants_eV": {"covered": {"rev-vdW-DF2": 0.15, "r²SCAN+rVV10": 0.14, "optB88-vdW": 0.18, "RPBE": 0.33, "range": "0.19 eV, 95% of their mean size (0.04 eV without RPBE)"}, "clean": {"rev-vdW-DF2": 0.25, "r²SCAN+rVV10": 0.25, "optB88-vdW": 0.28, "RPBE": 0.41}}, "top_above_the_free_molecule_eV": {"covered": {"rev-vdW-DF2": -0.47, "r²SCAN+rVV10": -0.56, "optB88-vdW": -0.49, "RPBE": 0.48, "range": "1.04 eV, 208% of their mean size (0.09 eV without RPBE)", "signs": "differ, but only by RPBE's"}, "clean": {"rev-vdW-DF2": -0.6, "r²SCAN+rVV10": -0.72, "optB88-vdW": -0.59, "RPBE": 0.13}}, "top_above_the_products_eV": {"covered": {"rev-vdW-DF2": 1.73, "r²SCAN+rVV10": 1.86, "optB88-vdW": 1.78, "RPBE": 1.68, "range": "0.18 eV, 10% of their mean size (0.13 eV without RPBE)"}, "clean": {"rev-vdW-DF2": 1.82, "r²SCAN+rVV10": 1.94, "optB88-vdW": 1.86, "RPBE": 1.7}}, "reaction_energy_eV": {"covered": {"rev-vdW-DF2": -1.58, "r²SCAN+rVV10": -1.72, "optB88-vdW": -1.6, "RPBE": -1.35, "range": "0.37 eV, 24% of their mean size (0.14 eV without RPBE)", "signs": "agree"}, "clean": {"rev-vdW-DF2": -1.57, "r²SCAN+rVV10": -1.69, "optB88-vdW": -1.58, "RPBE": -1.29}}, "rise_of_the_top_from_the_clean_face_eV": {"rev-vdW-DF2": 0.13, "r²SCAN+rVV10": 0.15, "optB88-vdW": 0.1, "RPBE": 0.34, "range": "0.24 eV, 133% of their mean size (0.05 eV without RPBE)", "signs": "agree"}, "rates": {"about": "By transition-state theory, at kT/h over the highest in free energy of the top and the two sides, with no tunnelling, diffusion or count of equivalent paths. Where two fragments meet, a constant is per site, and is to be multiplied by both coverages. The adsorbate's atoms vibrate harmonically on a rigid slab, with imaginary modes and those under 50 cm⁻¹ raised to that, which understates the entropy of what is loosely bound. They leave out the layer's own vibrations and the entropy of its arrangements.", "°C": [200, 300, 400], "forward": {"rev-vdW-DF2_zero_point_change_to_the_top_eV": -0.18, "rev-vdW-DF2_prefactor_over_the_top_at_300_°C_per_s": "2.5e+12", "log10_rate_constant_per_s": {"rev-vdW-DF2": [12.6, 12.6, 12.6], "r²SCAN+rVV10": [12.7, 12.7, 12.7], "optB88-vdW": [12.3, 12.4, 12.4], "RPBE": [10.7, 11.1, 11.3], "range": [2.0, 1.6, 1.4], "range_without_RPBE": [0.4, 0.3, 0.3]}}, "backward": {"rev-vdW-DF2_zero_point_change_to_the_top_eV": -0.06, "rev-vdW-DF2_prefactor_over_the_top_at_300_°C_per_s": "2.7e+13", "log10_rate_constant_per_s": {"rev-vdW-DF2": [-4.5, -1.3, 0.9], "r²SCAN+rVV10": [-5.9, -2.4, 0.0], "optB88-vdW": [-5.0, -1.7, 0.6], "RPBE": [-3.9, -0.8, 1.4], "range": [2.0, 1.6, 1.4], "range_without_RPBE": [1.4, 1.1, 0.9]}}, "from_the_gas": {"about": "Of an ideal gas that is trapped at every collision, and then either leaves or takes this step, on 15 sites a nm². It assumes a free way to where the path begins, which may be a ready hole in the layer, so the real chance may be orders of magnitude lower.", "collisions_per_site_and_s_at_10_Pa": [14000.0, 13000.0, 12000.0], "log10_chance_per_collision_if_the_way_in_is_free": {"rev-vdW-DF2": [0.0, 0.0, 0.0], "r²SCAN+rVV10": [0.0, 0.0, 0.0], "optB88-vdW": [0.0, 0.0, 0.0], "RPBE": [-7.5, -6.7, -6.1], "range": [7.5, 6.7, 6.1], "range_without_RPBE": [0.0, 0.0, 0.0]}}}, "in_rev-vdW-DF2": {"apart": {"CH3OH*": "O to 1 Mo", "CH3O*": "O to 3 Mo", "H*": "H to 3 Mo"}, "along_the_path": {"before": {"eV_against_the_top_on_the_structures_mesh": -0.11, "parting_O5–H6_Å": 1.0, "bonded": "O to 2 Mo"}, "top": {"eV_against_the_top_on_the_structures_mesh": 0.0, "parting_O5–H6_Å": 1.17, "bonded": "O to 2 Mo"}, "after": {"eV_against_the_top_on_the_structures_mesh": -1.57, "parting_O5–H6_Å": 3.36, "bonded": "O to 2 Mo; H to 3 Mo"}}, "at_the_top": {"bonds_to_the_slab_Å": {"O5–Mo(s)": [2.31, 2.34]}, "own_bonds_Å": {"C1–H2": 1.1, "C1–H3": 1.1, "C1–H4": 1.1, "C1–O5": 1.45, "O5–H6": 1.17}, "bader_charge_e": -0.39, "bader_charges_e": {"C1": 0.44, "H2": 0.01, "H3": 0.02, "H4": 0.02, "O5": -1.11, "H6": 0.22}, "work_function_eV": {"the_layer_alone": 3.58, "with_it": 3.44}, "wavenumbers_cm-1": "982i 91 107 124 197 253 289 739 927 1089 1111 1286 1392 1420 1435 2918 2994 3004", "to_the_nearest_spectators_Å": ["H3–H(l) 2.19", "H2–H(l) 2.35", "H4–H(l) 3.41"], "structure_Å": "C1 0.00 0.00 3.01; H2 0.85 -0.51 3.50; H3 -0.91 -0.12 3.62; H4 0.23 1.07 2.87; O5 -0.21 -0.60 1.71; H6 0.39 -1.57 1.44; Mo(s) -1.58 -0.19 -0.10; Mo(s) 1.15 -0.26 -0.16; H(l) -2.66 -1.14 2.80; H(l) 2.99 -0.31 2.56; H(l) -2.24 3.38 2.43"}}, "notes": ["Some of the clean face's values are from a cell of another width.", "In RPBE the reactant lies above the free molecule at this structure, so barriers and rates from that state mean little there."], "doubts": ["The barrier to getting through the layer from the gas has no estimate here, and may be what limits this step."], "run_times": ["a search for a fragment's layers with the learned potential PET-MAD (226 atoms): 3,383 s on 16 vCPUs (AMD EPYC).", "anneals by molecular dynamics, and relaxations with a learned potential, and not DFT (154 atoms): 136 s on one shared H100.", "relaxations with a learned potential, and not DFT (154 atoms): 2 s on one shared H100.", "rev-vdW-DF2 relaxation of a slab in our DFT code, 5 runs (154 atoms): 256 to 524 s each on 16 vCPUs (AMD EPYC, Intel Xeon).", "a run of our DFT code that needed more memory, 2 runs (154 to 160 atoms): 186 to 785 s each on 16 vCPUs (AMD EPYC, Intel Xeon).", "rev-vdW-DF2 single point on a slab in our DFT code, with a search for lower electronic states, 2 runs (154 to 160 atoms): 259 to 325 s each on 32 vCPUs (AMD EPYC).", "a search for a fragment's poses with the learned potential PET-MAD (106 atoms): 229 s on 16 vCPUs (AMD EPYC).", "a search for a step's saddles with the learned potential PET-MAD, 2 runs (106 to 160 atoms): 1,126 to 2,443 s each on 16 vCPUs (AMD EPYC, Intel Xeon).", "a search for a fragment's poses among spectators with the learned potential PET-MAD (160 atoms): 1,062 s on 16 vCPUs (Intel Xeon).", "rev-vdW-DF2 search for a saddle and its ends in our DFT code, with the learned potential PET-MAD choosing the steps (160 atoms): 2,858 s on 16 vCPUs (AMD EPYC).", "rev-vdW-DF2 single point on a slab in our DFT code, with a search for lower electronic states, 2 runs (154 atoms): 61 to 548 s each on 16 vCPUs (AMD EPYC).", "r²SCAN+rVV10 single point on a slab in our DFT code, with a search for lower electronic states, 2 runs (154 to 160 atoms): 332 to 1,017 s each on 16 vCPUs (AMD EPYC, Intel Xeon).", "optB88-vdW single point on a slab in our DFT code, with a search for lower electronic states, 2 runs (154 to 160 atoms): 117 to 227 s each on 16 vCPUs (AMD EPYC, Intel Xeon).", "RPBE single point on a slab in our DFT code, with a search for lower electronic states, 2 runs (154 to 160 atoms): 88 to 133 s each on 16 vCPUs (AMD EPYC).", "rev-vdW-DF2 force constants of an adsorbate by finite differences in our DFT code (160 atoms): 2,952 s on 16 vCPUs (Intel Xeon)."]}